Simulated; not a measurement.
{"material": "amorphous Al₇₈Ti₂₂ oxide", "nominal_atomic_percent": {"Al": 29.89, "O": 61.69, "Ti": 8.43}, "how_its_cells_were_made": "The learned potential PET-MAD-S 1.6 cooled 6 melts of about 100 atoms (starting temperature 2800 to 3800 K) at 62 to 84 K/ps, with its pressure corrected to DFT's, to 45% of their starting temperature, and then to 300 K in a few ps. VASP, in r²SCAN+rVV10 without spin, then relaxed each glass's atoms and volume at 0 K. Springs kept the hot anions from pairing. So fast a quench leaves more disorder than a real glass has, and the composition may really crystallise or unmix.", "cell": "Number 3 of 6. One cell's values scatter about the glass's.", "atoms_in_the_cell": {"Al": 30, "O": 61, "Ti": 8}, "structure": {"method": "A learned potential's quench, last relaxed in r²SCAN+rVV10 by our DFT code.", "cubic_cell_side_angstrom": 10.274, "positions_angstrom": {"Al": [[8.01, 1.06, 4.1], [0.47, 6.02, 1.93], [8.44, 6.44, 10.19], [2.35, 9.98, 9.48], [5.87, 3.9, 3.61], [7.97, 6.49, 3.01], [0.84, 0.95, 1.15], [1.5, 3.57, 1.5], [10.12, 8.98, 9.21], [2.17, 7.39, 4.44], [1.65, 4.39, 6.37], [4.53, 6.47, 5.81], [4.56, 3.85, 6.01], [8.88, 3.7, 2.61], [8.07, 9.45, 1.47], [3.13, 2.26, 3.44], [5.58, 5.84, 0.98], [7.25, 7.77, 6.38], [9.96, 7.06, 5.44], [5.86, 1.14, 2.45], [4.64, 3.3, 0.86], [5.3, 7.78, 3.48], [9.41, 10.13, 6.29], [7.53, 5.1, 5.49], [6.22, 5.21, 8.34], [3.17, 9.84, 2.54], [3.07, 5.7, 10.05], [4.83, 8.57, 0.46], [9.55, 4.67, 7.65], [4.67, 9.18, 7.62]], "O": [[2.42, 10.25, 1.0], [5.86, 2.73, 6.34], [5.72, 1.9, 0.82], [9.85, 10.18, 1.86], [4.05, 9.33, 9.32], [0.72, 7.72, 1.35], [0.82, 2.52, 0.24], [2.27, 5.88, 8.54], [6.55, 2.24, 3.63], [1.47, 8.53, 8.62], [0.24, 5.78, 6.59], [8.21, 3.2, 1.06], [3.19, 3.08, 1.77], [0.25, 4.31, 2.5], [7.95, 0.96, 5.93], [8.79, 8.21, 10.09], [4.59, 8.84, 2.21], [4.21, 6.92, 0.46], [2.01, 8.96, 3.48], [5.52, 4.38, 1.96], [9.74, 0.07, 4.51], [0.56, 1.04, 6.7], [1.37, 1.85, 2.7], [9.31, 5.53, 9.08], [8.42, 6.45, 4.76], [6.77, 3.56, 8.75], [4.83, 5.25, 7.22], [4.08, 0.24, 6.7], [4.19, 0.91, 2.99], [3.83, 7.76, 6.98], [4.18, 3.43, 4.26], [9.01, 9.77, 8.07], [0.52, 0.21, 9.78], [1.85, 5.28, 0.97], [8.62, 8.18, 2.72], [0.84, 3.44, 5.11], [6.51, 8.97, 0.37], [2.37, 1.23, 8.54], [0.75, 3.63, 7.81], [9.17, 2.28, 3.58], [8.89, 8.39, 6.1], [8.94, 2.25, 8.63], [5.75, 5.08, 5.01], [7.17, 0.01, 2.82], [6.7, 6.08, 9.9], [3.85, 7.05, 4.13], [8.38, 3.88, 6.5], [7.25, 6.12, 7.06], [7.66, 4.6, 3.55], [3.05, 3.19, 6.68], [6.38, 8.7, 7.7], [2.37, 1.31, 4.81], [8.07, 0.54, 0.23], [0.59, 6.78, 3.74], [4.44, 4.57, 9.97], [5.95, 7.79, 5.16], [8.91, 5.94, 1.57], [6.63, 1.0, 8.45], [6.3, 6.8, 2.41], [1.22, 8.01, 5.84], [2.68, 5.8, 5.81]], "Ti": [[2.69, 1.34, 6.67], [7.49, 2.3, 10.04], [7.31, 2.31, 7.15], [2.07, 7.17, 7.36], [7.38, 9.76, 9.04], [0.52, 1.79, 4.53], [0.46, 2.02, 8.65], [0.19, 8.71, 2.74]]}}, "density": {"method": "The volume that VASP's r²SCAN+rVV10 gave after the learned potential's quench.", "known_error": "It was 4% from the measured density (root mean square) in 45 oxide glasses and dense films.", "g_per_cm3": 3.32}, "thermal_conductivity": {"method": "Calculated by the harmonic theory of Allen and Feldman, in r²SCAN+rVV10 without spin, by our plane-wave PAW DFT code. That relaxed the cell's atoms again at its volume, to 0.003 eV/Å, and found its force constants by perturbation theory, at 500 eV and Γ. They were interpolated to 4×4×4 wavevectors, with the long-ranged forces of the Born charges. A mode's diffusivity sums its couplings to the others by the heat flux, and we gave that sum's delta function a Gaussian's standard deviation of 1.5 meV, which is four spacings of the lower half of the modes. The modes have Bose–Einstein statistics, and the structure is frozen at every temperature. Anharmonicity, the long free paths of sound waves, any electrons' heat and a film's interfaces are left out.", "known_error": "It usually reads low, and it failed its check on films. For about 55 bulk oxide glasses at room temperature, it gave a median 0.8 of the measured value, and 0.65 to 1.1 for eight in ten. About a quarter of those were measured as diffusivities, which we multiplied by our own heat capacities. For 19 oxide and nitride films the median was 0.8 too, but that range was 0.5 to 1.6, and it predicted the changes between one laboratory's films no better than assuming none. In–Zn and In–Ga–Zn oxides read 0.45 to 0.75, and no oxide of Hf or Zr could be checked. Other temperatures are nearly unchecked, and the cold values can be much lower still, as Si₃N₄'s was at 100 K.", "at_300_k_w_per_m_k": 1.37, "along_x_y_and_z_at_300_k_w_per_m_k": [1.45, 1.29, 1.38], "by_temperature_w_per_m_k": {"100 K": 0.526, "150 K": 0.829, "200 K": 1.07, "250 K": 1.24, "300 K": 1.37, "400 K": 1.54, "500 K": 1.64, "600 K": 1.7}}, "dielectric_response": {"method": "Perturbation theory in r²SCAN+rVV10 by our DFT code, on a shifted 2×2×2 mesh, with the ions' part from the harmonic modes at Γ. One soft mode can dominate that part in a cell.", "known_error": "These weren't themselves checked against measurements. In 356 oxide cells both constants were a median 2% above those of a method in VASP, whose static constant erred by about 25% against measured oxides. That one was 1.6 to 1.8 times too high for five of nine films with much La or Zr, and only 0.4 to 0.6 of the four highest measured constants, those of Nb₂O₅, SrTa₂O₆, LaLuO₃ and a bismuth borate.", "electronic_dielectric_constant": 3.31, "static_dielectric_constant": 11.3, "mean_born_charges_e": {"Al": 2.92, "O": -1.99, "Ti": 4.23}}, "run_times": ["r²SCAN+rVV10 relaxation, perturbation theory with a field and Allen–Feldman sums in our DFT code (99 atoms): 404 s on 16 vCPUs (AMD EPYC)."]}